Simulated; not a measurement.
{"formula": "Zr4AuC2Sb", "space_group": "P-6m2", "property": "Mössbauer parameters", "of": {"nucleus": "197Au"}, "method": {"name": "r²SCAN", "program": "dft", "known_error": "Those of linear gold(I) were 11 to 38% too small, and those of square-planar gold(III) up to 1.9 mm/s off, most of all where the measured one is near zero."}, "notes": ["Spin–orbit coupling is left out, which can move the gradients at and beside Au and Sb. In our tests it moved some heavy elements' by next to nothing, and Bi's in Bi₂Se₃ by over half.", "The line was fitted to shifts from −1.47 to +2.45 mm/s, so one outside that range may be further off."], "values": {"sites": {"Au": {"isomer_shift_mm_per_s": null, "quadrupole_splitting_mm_per_s": -3.26, "Vzz_1e21_V_per_m2": -30.8, "asymmetry": 0, "Vzz_axis": "along c"}}}, "structure": {"cell": {"a": 3.388, "c": 14.075}, "sites": [["Zr", "2g", 0, 0, 0.3356], ["Zr", "2h", "1/3", "2/3", 0.1568], ["Au", "1a", 0, 0, 0], ["C", "2i", "2/3", "1/3", 0.2471], ["Sb", "1d", "1/3", "2/3", 0.5]], "relaxed_in": "r²SCAN", "starting_structure": "a calculated one from the Open Quantum Materials Database"}, "ground_state": {"method": "r²SCAN", "program": "dft", "energy_above_hull_meV_per_atom": 64, "magnetic_order": "none"}, "notes_on_the_results": {"notes": ["The parameters are for atoms at rest. Velocities are for the γ ray of 77.3 keV. The splitting has the sign of eQVzz, for the ground level's tabulated quadrupole moment Q of +547 mb (Stone, IAEA, INDC(NDS)-0833, 2021).", "At Au the isomer shift comes out as +6.55 mm/s.", "By Löwdin's projections in the DFT code, Au's d orbitals hold 9.60 electrons, and dxy + dx²−y² − (dxz + dyz)/2 − dz² is +0.06, with z along the axis of Vzz. These counts move charge from anions to cations, so they compare only between sites with like neighbours, and to about 0.03 electron. A positive imbalance makes Vzz more positive, but uneven p orbitals, which aren't counted, often outweigh it.", "The isomer shift is against a source in Pt, from the density at the nucleus by a straight line that is fitted to the measured shifts of 12 sites. It misses those by nearly a fifth of their range, so the shift isn't given as a value."]}, "run_times": {"this_property": ["r²SCAN single point with electric field gradients (8 atoms, 3,456 k-points): 1.8 min on 4 vCPUs (Intel Xeon).", "r²SCAN single point with electric field gradients on a coarser k-mesh as a check (8 atoms, 1,805 k-points): 35 s on 4 vCPUs (Intel Xeon).", "r²SCAN single point (8 atoms, 900 k-points): 27 s on 4 vCPUs (AMD EPYC).", "Together these used 11 vCPU-minutes."]}}